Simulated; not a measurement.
{"property": "formation energy and charge levels of a defect in a 2D semiconductor or insulator", "host": "monolayer MoTe₂ (2H)", "formula": "MoTe2", "defect": "an adatom of C", "symbol": "C_ad", "series": ["Adatoms on monolayer MoTe₂, with what is put in changing", "Monolayers with C as an adatom, with the host changing"], "method": "Plane-wave PAW DFT in our DFT code, on a free-standing monolayer that repeats only in its plane, with no symmetry and no vibrations. r²SCAN+rVV10 made 139 rough relaxations in a cell of 36 sites at one k-point, from different sites, remade bonds, random moves and net spins, and from the lowest neutral shapes among 120 relaxations in the learned potential PET-MAD and in another. r²SCAN+rVV10 relaxed the lowest few at each charge in the main cell of 108 sites at Γ, and HSE06, which has no dispersion here, relaxed the lowest few of those, and each charge's shape at the next. r²SCAN+rVV10 also tried HSE06's lowest. rev-vdW-DF2 relaxed only r²SCAN+rVV10's lowest, or failing that HSE06's. Each of these three functionals has its own lattice, which is held. Forces were brought under 0.025 eV/Å. The charges from −2 to +2 were tried. The screened hybrid is a single point on HSE06's structure. It is r²SCAN with a share of exact exchange that follows the sheet's calculated screening, from 5% at short range to 100% at long range. Spin–orbit coupling is only in the values that name it, which are single points with any moment along the normal. Each listed charge's lowest state in the main cell was tested by our DFT code's search for lower electronic states. A charged cell is corrected to a lone defect by our own form of the dielectric-slab correction (after Komsa and others, Phys. Rev. X 4, 031044), with r²SCAN+rVV10's static polarisabilities and the far atoms' potentials. VASP 6.6.1 repeated r²SCAN+rVV10's structures as single points.", "lab_check_and_known_error": "This kind missed its lab check for levels, sites and ionisation energies, and passed it for the type of doping. The levels were measured by tunnelling in Mo and W dichalcogenides on substrates, while these sheets are free, and are themselves uncertain by 0.1 to 0.35 eV. With spin–orbit shifts added, HSE06's one-electron levels missed 21 measured depths by 0.30 eV on average (14% of the gap, against a mark of 10%), mostly by being shallower, and ordered 87% of clearly different pairs rightly. Its charge transition levels missed 12 by 0.29 eV (15%), the screened hybrid's by 0.27 (14%), and both ordered only 55% rightly. HSE06 had the measured type of doping in 24 of 26 cases, and the site, shape or spin in 10 of 14, some of them measured on thicker crystals, and two hosts' ionisation energies missed by 3% on average. Before doubtful measurements were set aside those were 25 of 29, 10 of 15 and, for three hosts, 6%. No formation energy was checked against a measurement. In r²SCAN+rVV10, and mostly in Mo and W dichalcogenides, a cell about twice as large moved formation energies and levels by 0.02 eV on average (under 1% of the mean energy or gap), though a shallow carrier's can move by 0.2. In that functional VASP repeated 49 formation energies to 0.02 eV on average (0.7% of their mean size), and 99 levels to under 0.01 eV (0.3% of the gap). In 59 cases from across this kind, a search with three times the starts found an HSE06 state that was over 0.1 eV lower (4% of a typical gap) at 10 of 195 charges, by up to 0.85 eV, though at none in a Mo or W dichalcogenide.", "definitions": "A defect counts as named while its guests stay near their sites and no other atom leaves its own by most of a bond. Other defects of the same atoms, such as swaps, weren't searched in full. Charge transition levels are thermodynamic, between the lowest shapes and spins found at each charge, and include the weakly screened energy of charging a sheet in vacuum. Of the band gaps, only the screened hybrid's and G₀W₀'s have that energy too, so a level just beyond another method's edge (a negative depth) can be inside a free sheet's gap. The screened hybrid's depths can be a few tenths of an eV too large, as its gap is mostly wider than G₀W₀'s and lacks spin–orbit coupling. A substrate or a dielectric would narrow the gap, and make donors and acceptors shallower. A carrier spreads over the cell if its mean weight on the outer half of the atoms is over 60% of that on all. A charge that is only such a carrier isn't counted, and a method that doesn't hold a charge has no value for its levels. A defect that is positive at mid-gap acts as a donor, and one that is negative as an acceptor, while a neutral one may still be a deep trap. There two charges are given where a level lies within 0.1 eV, and a neutral defect's spread carrier counts as given up. The screening length is 2π times the in-plane polarisability. One-electron levels are Kohn–Sham eigenvalues above that method's valence band, aligned by the far atoms with no charge correction. They're among the ten bands on either side of the last filled one, less those that spread over the cell. Without spin or spin–orbit coupling each holds two electrons. HSE06's solid reservoirs have r²SCAN+rVV10's cells, which are scaled to its own minimum unless they hold layers, chains or molecules. In a limit that is rich in one of the host's elements, the monolayer sets the other's, and no further compound is considered. A method in which the monolayer is unstable against its elements has no such limits. Heights count from the bent sheet, and nearest atoms are in Å from the defect's middle, with z along the normal. Moments are Hirshfeld's. A small v is a vacancy.", "notes": ["In HSE06 and r²SCAN+rVV10 neutral C_ad is metastable, since the same atoms are lower as another defect, which is described at the end. No barrier between them was calculated, and no other neutral value is of that form.", "C_ad(-1) has opposed moments in HSE06, which favours them, so it may be a broken-symmetry stand-in for the true spin state.", "C_ad(-2) has opposed moments in HSE06, which favours them, so it may be a broken-symmetry stand-in for the true spin state. Its largest moment is 1.4 μB there, and 0.0 in r²SCAN+rVV10.", "At the charge -1 the atoms ended as another defect than HSE06's, or didn't settle, in r²SCAN+rVV10, rev-vdW-DF2, r²SCAN+rVV10 with spin–orbit coupling and r²SCAN+rVV10 in VASP, so those values are left out.", "In the screened hybrid the charge +2 is stable over less than 0.15 eV, which is within the method's error."], "host_values": {"lattice_constants_Å": {"HSE06": [3.512], "r²SCAN+rVV10": [3.54], "rev-vdW-DF2": [3.538]}, "bonds_in_HSE06_Å": {"Mo–Te": [2.7]}, "band_gap_eV": {"HSE06": 1.57, "screened hybrid": 1.9, "r²SCAN+rVV10": 1.17, "rev-vdW-DF2": 1.11, "r²SCAN+rVV10 with spin–orbit coupling": 1.04, "G₀W₀ from r²SCAN, on HSE06's structure": 1.67}, "valence_band_from_the_vacuum_eV": {"HSE06": -5.22, "screened hybrid": -5.4, "r²SCAN+rVV10": -5.08, "rev-vdW-DF2": -5.08, "r²SCAN+rVV10 with spin–orbit coupling": -4.95}, "static_screening_length_in_r²SCAN+rVV10_Å": 67.6, "carriers_trapped_by_the_perfect_sheet": {"about": "In the same cells and methods, the sheet with no defect was searched for a pair of holes or of electrons that traps itself, from joined atoms and broken bonds, and in HSE06 for a single carrier, from a few distortions. A positive depth means that they are lower trapped than in the band, and a negative one that the state is metastable. No barrier to trapping was calculated, and none of this was checked against a measurement.", "states": [{"carriers": "an electron", "structure_in_HSE06": "No bond is made or broken. The largest moment is 0.78 μB, on Mo.", "transition": "(0/-1)", "below_the_conduction_band_eV": {"HSE06": -0.06, "screened hybrid": 0.02}}, {"carriers": "two electrons", "structure_in_HSE06": "No bond is made or broken. The largest moment is 0.80 μB, on Mo.", "transition": "(0/-2)", "below_the_conduction_band_eV": {"HSE06": -0.33, "screened hybrid": -0.24}}]}, "formation_energy_eV_per_formula_unit": {"HSE06": -1.0, "r²SCAN+rVV10": -0.66, "rev-vdW-DF2": -0.53}}, "formation_energy_when_neutral_eV": {"caution": "Some of these results are doubtful; see the notes after them.", "from graphite": {"HSE06": 4.72, "r²SCAN+rVV10": 4.73, "rev-vdW-DF2": 4.76, "r²SCAN+rVV10 in VASP": 4.73}, "notes_on_the_results": {"caution": ["At the charge 0 the same atoms were 2.0 eV lower as another defect, in HSE06, which isn't counted."]}}, "energy_released_as_the_free_neutral_atom_joins_the_sheet_eV": {"HSE06": 2.96, "r²SCAN+rVV10": 2.98, "rev-vdW-DF2": 3.06}, "charge_with_the_Fermi_level_at_mid_gap": {"HSE06": "0", "screened hybrid": "0"}, "charges_stable_within_the_gap": {"HSE06": [1, 0], "screened hybrid": [2, 1, 0]}, "charge_transition_levels": [{"transition": "(+2/+1)", "caution": "Some of these results are doubtful; see the notes after them.", "from_the_vacuum_eV": {"HSE06": -5.34, "screened hybrid": -5.27, "r²SCAN+rVV10": -5.3, "rev-vdW-DF2": -5.24, "r²SCAN+rVV10 with spin–orbit coupling": -5.28, "r²SCAN+rVV10 in VASP": -5.3}, "above_the_valence_band_eV": {"HSE06": -0.12, "screened hybrid": 0.12, "r²SCAN+rVV10": -0.22, "rev-vdW-DF2": -0.16, "r²SCAN+rVV10 with spin–orbit coupling": -0.33}, "below_the_conduction_band_eV": {"HSE06": 1.69, "screened hybrid": 1.78, "r²SCAN+rVV10": 1.4, "rev-vdW-DF2": 1.27, "r²SCAN+rVV10 with spin–orbit coupling": 1.37}, "notes_on_the_results": {"caution": ["At the charge +2 the same atoms were 1.7 eV lower as another defect, in r²SCAN+rVV10's rough search, which isn't counted."]}}, {"transition": "(+1/0)", "caution": "Some of these results are doubtful; see the notes after them.", "from_the_vacuum_eV": {"HSE06": -4.67, "screened hybrid": -4.64, "r²SCAN+rVV10": -4.67, "rev-vdW-DF2": -4.59, "r²SCAN+rVV10 with spin–orbit coupling": -4.65, "r²SCAN+rVV10 in VASP": -4.68}, "above_the_valence_band_eV": {"HSE06": 0.55, "screened hybrid": 0.76, "r²SCAN+rVV10": 0.4, "rev-vdW-DF2": 0.49, "r²SCAN+rVV10 with spin–orbit coupling": 0.29}, "below_the_conduction_band_eV": {"HSE06": 1.02, "screened hybrid": 1.15, "r²SCAN+rVV10": 0.77, "rev-vdW-DF2": 0.62, "r²SCAN+rVV10 with spin–orbit coupling": 0.75}, "notes_on_the_results": {"caution": ["At the charge 0 the same atoms were 2.0 eV lower as another defect, in HSE06, which isn't counted."]}}, {"transition": "(0/-1)", "caution": "Some of these results are doubtful; see the notes after them.", "from_the_vacuum_eV": {"HSE06": -3.42, "screened hybrid": -3.38}, "above_the_valence_band_eV": {"HSE06": 1.8, "screened hybrid": 2.02}, "below_the_conduction_band_eV": {"HSE06": -0.23, "screened hybrid": -0.12}, "notes_on_the_results": {"caution": ["In HSE06 and the screened hybrid the perfect sheet's own level for trapped electrons is deeper than this one or within 0.2 eV of it, so in this step the defect holds them little better, if at all. At the charge 0 the same atoms were 2.0 eV lower as another defect, in HSE06, which isn't counted. At the charge -1 the same atoms were 1.8 eV lower as another defect, in r²SCAN+rVV10, which isn't counted. In HSE06 the charge -1 is never the lowest (negative U)."]}}, {"transition": "(-1/-2)", "caution": "Some of these results are doubtful; see the notes after them.", "from_the_vacuum_eV": {"HSE06": -3.43, "screened hybrid": -3.37}, "above_the_valence_band_eV": {"HSE06": 1.79, "screened hybrid": 2.03}, "below_the_conduction_band_eV": {"HSE06": -0.22, "screened hybrid": -0.13}, "notes_on_the_results": {"caution": ["In HSE06 and the screened hybrid the perfect sheet's own level for trapped electrons is deeper than this one or within 0.2 eV of it, so in this step the defect holds them little better, if at all. At the charge -1 the same atoms were 1.8 eV lower as another defect, in r²SCAN+rVV10, which isn't counted. At the charge -2 the same atoms were 0.7 eV lower as another defect, in r²SCAN+rVV10, which isn't counted. In HSE06 the charge -1 is never the lowest (negative U)."]}}, {"transition": "(0/-2)", "caution": "Some of these results are doubtful; see the notes after them.", "from_the_vacuum_eV": {"HSE06": -3.42, "screened hybrid": -3.37, "r²SCAN+rVV10": -3.37, "rev-vdW-DF2": -3.55, "r²SCAN+rVV10 with spin–orbit coupling": -3.36, "r²SCAN+rVV10 in VASP": -3.38}, "above_the_valence_band_eV": {"HSE06": 1.79, "screened hybrid": 2.03, "r²SCAN+rVV10": 1.71, "rev-vdW-DF2": 1.53, "r²SCAN+rVV10 with spin–orbit coupling": 1.58}, "below_the_conduction_band_eV": {"HSE06": -0.22, "screened hybrid": -0.12, "r²SCAN+rVV10": -0.53, "rev-vdW-DF2": -0.42, "r²SCAN+rVV10 with spin–orbit coupling": -0.55}, "notes_on_the_results": {"caution": ["In HSE06 and the screened hybrid the perfect sheet's own level for trapped electrons is deeper than this one or within 0.2 eV of it, so in this step the defect holds them little better, if at all. At the charge 0 the same atoms were 2.0 eV lower as another defect, in HSE06, which isn't counted. At the charge -2 the same atoms were 0.7 eV lower as another defect, in r²SCAN+rVV10, which isn't counted."]}}], "agreement_of_the_methods": "HSE06, r²SCAN+rVV10 and rev-vdW-DF2 agree on the sign of the formation energy from the elements, and span 0.04 eV, or 1% of the largest. HSE06 and screened hybrid agree on its charge at mid-gap. From the vacuum, the 4 functionals' (+2/+1) levels span 0.10 eV, or 6% of HSE06's gap. From the vacuum, the 4 functionals' (+1/0) levels span 0.08 eV, or 5% of HSE06's gap. From the vacuum, the 2 functionals' (0/-1) levels span 0.04 eV, or 3% of HSE06's gap. From the vacuum, the 2 functionals' (-1/-2) levels span 0.06 eV, or 4% of HSE06's gap. From the vacuum, the 4 functionals' (0/-2) levels span 0.18 eV, or 11% of HSE06's gap.", "states": [{"charge": 2, "method": "HSE06", "net_spin_μB": 0, "structure": "One C lies 0.10 Å beyond the sheet's outer plane of atoms, in line with a site of Mo along the normal, with 1 Mo at 2.02 Å and 3 Te at 2.13 Å.", "Bader_charges_e": ["C -1.22"], "one_electron_levels_in_the_gap_eV": {"HSE06": ["1.09 (×2): empty, 66% on Mo, 29% on Te"], "r²SCAN+rVV10 with spin–orbit coupling": ["0.60 (×4): empty"]}, "charge_correction_eV": 2.59, "nearest_atoms": ["C 0.00 0.00 1.91", "Mo 0.00 0.00 -0.11", "Te 0.00 2.13 1.95", "Te 1.85 -1.07 1.95", "Te -1.85 -1.07 1.95", "Mo -1.77 2.98 0.02", "Mo 1.70 -3.02 0.02", "Mo 3.47 0.03 0.02", "Mo 1.76 2.98 0.02", "Mo -3.47 0.04 0.02", "Mo -1.70 -3.02 0.02", "Te 3.53 2.04 1.82", "Te 0.00 -4.08 1.82", "Te -3.54 2.04 1.83"]}, {"charge": 1, "method": "HSE06", "net_spin_μB": 1, "structure": "One C lies 0.02 Å beyond the sheet's outer plane of atoms, in line with a site of Mo along the normal, with 1 Mo at 2.03 Å and 3 Te at 2.10, 2.13 and 2.15 Å.", "largest_moments_μB": ["Mo 0.82", "Mo 0.09", "Mo -0.06", "Mo -0.06", "Mo 0.05"], "Bader_charges_e": ["C -1.24"], "one_electron_levels_in_the_gap_eV": {"HSE06": ["0.26: up, filled, 64% on Mo, 32% on Te", "1.21: up, empty, 66% on Mo, 29% on Te, 5% on C", "1.41: down, empty, 66% on Mo, 31% on Te", "1.49: down, empty, 65% on Mo, 33% on Te"], "r²SCAN+rVV10 with spin–orbit coupling": ["0.30: filled", "0.69: empty", "0.90: empty", "1.00: empty"]}, "charge_correction_eV": 0.65, "nearest_atoms": ["C 0.00 0.00 1.80", "Mo -0.03 -0.01 -0.23", "Te 1.80 -1.07 2.01", "Te -0.08 2.12 1.92", "Te -1.88 -1.03 1.87", "Mo 3.38 0.02 0.01", "Mo 1.64 -2.98 0.01", "Mo 1.69 3.03 0.01", "Mo -1.85 3.02 -0.01", "Mo -1.80 -3.05 0.00", "Te 3.44 2.04 1.80", "Mo -3.59 0.06 -0.01", "Te -0.08 -4.06 1.80", "Te -3.61 2.05 1.80"]}, {"charge": 0, "method": "HSE06", "net_spin_μB": 2, "structure": "One C lies 1.71 Å from the sheet's middle plane, in line with a site of Mo along the normal, with 1 Mo at 2.07 Å and 3 Te at 2.12 Å.", "largest_moments_μB": ["Mo 1.49", "Mo 0.06", "Mo 0.06", "Mo 0.06", "Mo 0.06", "Mo 0.06", "Mo 0.06"], "Bader_charges_e": ["C -1.25"], "one_electron_levels_in_the_gap_eV": {"HSE06": ["0.43 (×2): up, filled, 65% on Mo, 32% on Te"], "r²SCAN+rVV10 with spin–orbit coupling": ["0.41: filled", "0.45: filled"]}, "nearest_atoms": ["C 0.00 0.00 1.67", "Mo 0.00 0.00 -0.39", "Te 1.82 -1.05 1.91", "Te 0.00 2.11 1.91", "Te -1.82 -1.05 1.91", "Mo 1.75 -3.04 -0.02", "Mo 3.51 0.01 -0.02", "Mo 1.76 3.03 -0.02", "Mo -1.75 -3.04 -0.03", "Mo -1.76 3.03 -0.03", "Mo -3.51 0.01 -0.03", "Te 3.51 2.03 1.77", "Te 0.00 -4.05 1.77", "Te -3.51 2.03 1.76", "Te 1.85 -1.07 -1.93", "Te 0.00 2.13 -1.93"]}, {"charge": -1, "method": "HSE06", "net_spin_μB": 1, "structure": "One C lies 0.00 Å beyond the sheet's outer plane of atoms, in line with a site of Mo along the normal, with 1 Mo at 2.05 Å and 3 Te at 2.09 and 2.13 (×2) Å. Of the host's atoms, these have drawn together: Mo–Mo from 3.51 to 3.14 Å. Of the host's atoms, these have drawn apart: Mo–Te from 2.70 to 3.17 Å.", "largest_moments_μB": ["Mo 0.78", "Mo 0.77", "Mo 0.61", "Mo -0.60", "Mo -0.54", "Mo -0.11", "Mo -0.11"], "Bader_charges_e": ["C -1.26"], "one_electron_levels_in_the_gap_eV": {"HSE06": ["0.53: up, filled, 69% on Mo, 31% on Te", "0.73: up, filled, 69% on Mo, 28% on Te", "0.23: down, filled, 67% on Mo, 31% on Te", "0.41: down, filled, 63% on Mo, 35% on Te", "1.45: down, empty, 67% on Mo, 29% on Te"]}, "charge_correction_eV": 0.63, "nearest_atoms": ["C 0.00 0.00 1.78", "Mo 0.04 0.01 -0.27", "Te 0.04 2.06 2.15", "Te -1.79 -1.14 1.91", "Te 1.80 -1.16 1.85", "Mo -1.52 2.75 0.02", "Mo 1.61 2.95 0.01", "Mo -3.47 -0.10 0.00", "Te 3.47 1.89 1.72", "Mo -1.71 -3.14 -0.01", "Mo 3.58 -0.21 -0.02", "Te -3.51 1.98 1.73", "Mo 1.72 -3.19 -0.01", "Te 0.00 -4.19 1.79"]}, {"charge": -2, "method": "HSE06", "net_spin_μB": 0, "structure": "One C lies 1.73 Å from the sheet's middle plane, in line with a site of Mo along the normal, with 1 Mo at 2.08 Å and 3 Te at 2.10 (×2) and 2.13 Å. Of the host's atoms, these have drawn together: Mo–Mo from 3.51 to 3.12 Å and Mo–Mo from 3.51 to 3.15 Å. Of the host's atoms, these have drawn apart: Mo–Te from 2.70 to 3.16 Å and Mo–Te from 2.70 to 3.22 Å.", "largest_moments_μB": ["Mo 1.36", "Mo -0.82", "Mo -0.81", "Mo 0.71", "Mo -0.62", "Mo -0.42", "Mo 0.25"], "Bader_charges_e": ["C -1.26"], "one_electron_levels_in_the_gap_eV": {"HSE06": ["0.05: up, filled, 69% on Mo, 29% on Te", "0.29: up, filled, 65% on Mo, 34% on Te", "0.47: up, filled, 64% on Mo, 33% on Te", "0.64: up, filled, 62% on Mo, 35% on Te", "0.54: down, filled, 69% on Mo, 31% on Te", "0.68: down, filled, 69% on Mo, 28% on Te"], "r²SCAN+rVV10 with spin–orbit coupling": ["0.15 (×2): filled", "0.53 (×2): filled", "0.80 (×2): filled"]}, "charge_correction_eV": 2.59, "nearest_atoms": ["C 0.00 0.00 1.70", "Mo -0.12 0.08 -0.38", "Te -0.01 2.07 2.07", "Te 1.77 -1.13 1.93", "Te -1.83 -1.06 1.88", "Mo -1.57 2.82 -0.04", "Mo 1.57 3.11 -0.02", "Te 3.38 1.96 1.68", "Mo 1.68 -3.11 -0.01", "Mo 3.53 -0.18 0.00", "Mo -3.53 -0.05 -0.04", "Mo -1.78 -3.08 -0.03", "Te -3.56 2.04 1.68", "Te -0.06 -4.11 1.78", "Te 1.74 -1.09 -1.87"], "next_states_found": [{"higher_by_eV": {"HSE06": 0.38}, "net_spin_μB": 0, "structure": "One C lies 1.78 Å from the sheet's middle plane, in line with a site of Mo along the normal, with 1 Mo at 2.07 Å and 3 Te at 2.08, 2.11 and 2.15 Å. Of the host's atoms, these have drawn together: Mo–Mo from 3.51 to 2.94 Å and Mo–Mo from 3.51 to 3.03 Å. Of the host's atoms, these have drawn apart: Mo–Te from 2.70 to 3.20 Å."}, {"higher_by_eV": {"HSE06": 0.59}, "net_spin_μB": 0, "structure": "One C lies 1.78 Å from the sheet's middle plane, in line with a site of Mo along the normal, with 3 Te at 2.11 Å and 1 Mo at 2.11 Å. Of the host's atoms, these have drawn apart: Mo–Te from 2.70 to 3.21 Å."}]}], "lowest_neutral_shapes_of_the_search": [{"method": "r²SCAN+rVV10, roughly, in the small cell", "above_the_lowest_eV": 0.0, "net_spin_μB": 2, "structure": "One C lies 1.72 Å from the sheet's middle plane, in line with a site of Mo along the normal, with 1 Mo at 2.07 Å and 3 Te at 2.12 (×2) and 2.15 Å."}, {"method": "r²SCAN+rVV10, roughly, in the small cell", "above_the_lowest_eV": 0.29, "net_spin_μB": 0, "structure": "One C lies 0.00 Å beyond the sheet's outer plane of atoms, in line with a site of Mo along the normal, with 1 Mo at 2.04 Å and 3 Te at 2.09, 2.15 and 2.18 Å. Of the host's atoms, these have drawn together: Mo–Mo from 3.54 to 3.10 Å and Mo–Mo from 3.54 to 3.17 Å. Of the host's atoms, these have drawn apart: Mo–Te from 2.72 to 3.19 Å."}, {"method": "r²SCAN+rVV10, roughly, in the small cell", "above_the_lowest_eV": 0.29, "net_spin_μB": 0, "structure": "One C lies 0.00 Å beyond the sheet's outer plane of atoms, in line with a site of Mo along the normal, with 1 Mo at 2.05 Å and 3 Te at 2.11 (×2) and 2.18 Å."}, {"method": "r²SCAN+rVV10, roughly, in the small cell", "above_the_lowest_eV": 1.87, "net_spin_μB": 0, "structure": "One Mo lies 0.10 Å from the sheet's middle plane, in a hollow, with 2 Mo at 2.62 Å and 6 Te at 2.69 (×3), 2.70, 2.85 and 2.91 Å. One C lies 0.18 Å beyond the sheet's outer plane of atoms, in line with a site of Mo along the normal, with 1 Mo at 2.08 Å and 3 Te at 2.14, 2.16 and 2.19 Å. A site of Mo is empty, and around it Te–Te is 3.47, 3.51 (×2), 3.55, 3.59, 3.65 (×2), 3.72 and 3.93 Å, against 3.54 and 3.59 Å in the perfect sheet."}], "the_same_neutral_atoms_as_another_defect": {"lower_by_eV": {"HSE06": 1.96, "r²SCAN+rVV10": 1.99}, "method": "HSE06", "net_spin_μB": 0, "structure": "One C lies in the sheet's middle plane, in a hollow, with 3 Mo at 2.16 Å."}, "run_times": ["r²SCAN+rVV10 single point in our DFT code (36 atoms): 14 s on 4 vCPUs (AMD EPYC).", "r²SCAN+rVV10 rough relaxations of the search, up to eight in turn, in our DFT code, 26 runs (37 atoms): 90 to 1,452 s each on 4 vCPUs (AMD EPYC, Intel Xeon).", "relaxations with a learned potential, and not DFT (37 atoms): 10 s on one shared H100.", "relaxations with the learned potential PET-MAD, and not DFT (37 atoms): 102 s on 16 vCPUs (AMD EPYC).", "r²SCAN+rVV10 single point in our DFT code, 7 runs (108 to 109 atoms): 43 to 305 s each on 16 vCPUs (AMD EPYC, Intel Xeon).", "r²SCAN+rVV10 relaxation in our DFT code, 14 runs (109 atoms): 94 to 1,227 s each on 16 vCPUs (AMD EPYC).", "HSE06 single point in our DFT code (108 atoms): 14 s on one H100.", "HSE06 relaxation in our DFT code, 4 runs (109 atoms): 15 to 26 s each on one H200.", "HSE06 relaxation in our DFT code, 5 runs (109 atoms): 16 to 47 s each on one H100.", "r²SCAN+rVV10 search for a lower electronic state in our DFT code, 6 runs (109 atoms): 496 to 3,151 s each on 16 vCPUs (AMD EPYC, Intel Xeon).", "HSE06 search for a lower electronic state in our DFT code, 4 runs (109 atoms): 48 to 61 s each on one H200.", "screened hybrid single point in our DFT code (108 atoms): 31 s on one H200.", "screened hybrid single point with a search for a lower electronic state in our DFT code, 3 runs (109 atoms): 45 to 153 s each on one H200.", "rev-vdW-DF2 single point in our DFT code (108 atoms): 26 s on 16 vCPUs (AMD EPYC).", "rev-vdW-DF2 relaxation with a search for a lower electronic state in our DFT code, 5 runs (109 atoms): 88 to 369 s each on 16 vCPUs (AMD EPYC, Intel Xeon).", "r²SCAN+rVV10 spin–orbit single point in our DFT code (108 atoms): 15 s on one H200.", "r²SCAN+rVV10 spin–orbit single point with a search for a lower electronic state in our DFT code, 3 runs (109 atoms): 22 to 55 s each on one H200.", "HSE06 search for a lower electronic state in our DFT code, 2 runs (109 atoms): 83 to 227 s each on one H100.", "screened hybrid single point with a search for a lower electronic state in our DFT code, 2 runs (109 atoms): 180 to 213 s each on one H100.", "r²SCAN+rVV10 spin–orbit single point with a search for a lower electronic state in our DFT code (109 atoms): 82 s on one H100.", "r²SCAN+rVV10 spin–orbit single point with a search for a lower electronic state in our DFT code (109 atoms): 430 s on 32 vCPUs (Intel Xeon)."]}